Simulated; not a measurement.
{"formula": "Na2TiF6", "space_group": "P321", "property": "band gap", "method": {"name": "HSE06, without phonons or spin–orbit coupling, but for the values that name the coupling", "program": "dft", "known_error": "We have no test on such crystals, and in our tests on other compounds of early transition metals HSE06 was usually wider than the measured gap, mostly an edge of absorption, by 0.4 to 1.0 eV."}, "notes": ["HSE06's band edges were sought on its k-mesh, at points where the ground state's bands lie at or near their edges, and where its own levels pointed to a narrower gap. So a place that symmetry doesn't fix is usually taken from those bands, and is only rough.", "Coordinates of k are in the reciprocal axes of the conventional cell."], "structure": {"cell": {"a": 9.163, "c": 5.076}, "sites": [["Na", "3e", 0.3724, 0, 0], ["Na", "3f", 0.708, 0, 0.5], ["Ti", "1a", 0, 0, 0], ["Ti", "2d", "1/3", "2/3", 0.5001], ["F", "6g", 0.0837, 0.1933, 0.7898], ["F", "6g", 0.1407, 0.5904, 0.7108], ["F", "6g", 0.2252, 0.4728, 0.2897]], "relaxed_in": "r²SCAN", "starting_structure": "a calculated one from the Materials Project"}, "values": {"band_gap_eV": 7.22, "gap_type": "indirect, but nearly direct", "valence_top_at": "near k = (0.46, 0, 0.19)", "conduction_bottom_at": "Γ", "least_direct_gap_eV": 7.23, "least_direct_gap_at": "Γ", "band_gap_with_spin_orbit_eV": 7.21}, "ground_state": {"method": "r²SCAN", "program": "dft", "energy_above_hull_meV_per_atom": 0, "band_gap_eV": 5.53, "magnetic_order": "none"}, "notes_on_the_results": {"notes": ["The gap with spin–orbit coupling is HSE06's, less the 0.01 eV that the coupling takes from the gap in r²SCAN on this structure."]}, "run_times": {"this_property": ["HSE06 single point with band energies (27 atoms, 16 k-points, bands at 3 k-points): 49 s on 16 vCPUs (AMD EPYC).", "r²SCAN+SOC single point with band energies (27 atoms, 36 k-points, with a search for the band edges over many further k-points): 73 s on 16 vCPUs (AMD EPYC).", "Together these used 33 vCPU-minutes.", "Of these, the runs added for a study of the band edges with spin–orbit coupling (methods run: r²SCAN+SOC) used 19 vCPU-minutes.", "A calculation may also rest on runs that weren't added for it."]}}